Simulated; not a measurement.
{"fragment": "SiH4", "formula": "SiH4", "covered_by": "PF3*, 2 in the cell, or 1.8 a nm²", "face": "CoSi₂(111)", "about": "Part of a network of reactions for the thermal atomic layer deposition of CoSi2 on itself. The slab was cut from the crystal at rev-vdW-DF2's lattice (a = 5.349 Å), and is 10.7 Å thick, with its lowest 50% of atoms held and Si outermost. In rev-vdW-DF2 it had the lowest surface energy of 18 endings of 9 low-index faces that aren't polar, each in its smallest cell, at chemical potentials midway between those of the film's equilibria with its two neighbouring solids. In rev-vdW-DF2's tests of this slab with Cl, CO and an adatom, a finer k-mesh than the energies' moved an energy of adsorption by up to 0.02 eV (1.6%), a wider cell (where the site was the same) by 0.01 eV (1.2%), and more held layers by 0.09 eV (7.5%), where the percentages are of those energies' mean size.", "method": "Plane-wave PAW DFT in our DFT code. rev-vdW-DF2 made the structures and vibrations, from starts that learned potentials proposed, and r²SCAN+rVV10, optB88-vdW and RPBE are single points on those structures. optB88-vdW is close kin to rev-vdW-DF2, so their agreement shows little. RPBE has no dispersion, so it binds large fragments too weakly, to the slab and to each other. A star marks what is adsorbed. Energies are electronic, with no zero-point energy unless they say so. PET-MAD ran with D3 dispersion. The slab is Co36Si72, with its lowest 54 atoms held, in a cell of 1.12 nm² by 30 Å, with a dipole correction. Its k-mesh is 2×2 shifted for structures and 3×3 shifted for energies, which are extrapolated from a Gaussian smearing of 0.2 eV. Each energy had a search for lower electronic states. rev-vdW-DF2's also tested for a magnet, and the other methods have spin only where it found one. In a bond or a structure the slab's atoms are marked (s) and the layer's (l), and z is from the slab's highest atom under the layer alone. Atoms count as bonded within 1.22 times the sum of their covalent radii plus 0.1 Å, and hollows of different stacking aren't told apart. Wavenumbers are with the slab held still, so by the reduced mass the stretch of a bond to one of its atoms is too low, by up to about half where that atom is much the lighter. The layer is held still too, so the stretch of a heavy atom's bond to one of its light atoms can be several times too low. The layer's copies are spectators, and whatever the equation names is added to them. Every structure has that same count, which stay whole on the slab but are arranged anew, and its energy is taken against the layer alone, as its own search arranged it, which needn't be the lowest way. What is added can squeeze the spectators into the rest of a small cell, which can cost more than on a wide face at this coverage. Only a metal atom that is added, bare or in a complex, may bond to spectators, and not if one of its ligands is their like. Any other bond to one counts as another species, and so as another step. Whether such a layer would form, or last at a process's temperature, isn't tested here.", "the_layer_alone_in_rev-vdW-DF2": {"copies_by_their_bonds": {"P to 1 Co": 2}}, "known_errors": ["Against 9 binding energies of H, O and small molecules on Ru, Rh and Ir, derived from measurements, the mean absolute error was 0.33 eV (29% of the mean size) in rev-vdW-DF2, 0.49 (43%) in r²SCAN+rVV10, 0.33 (29%) in optB88-vdW and 0.29 (25%) in RPBE. In rev-vdW-DF2, all of them were too strong. RPBE's error is mostly that of NH₃ and two alkanes, which it binds too weakly or not at all. In rev-vdW-DF2, 7 differences between them of over 0.2 eV (0.61 on average) were 25% off, and 100% had the right sign. So rev-vdW-DF2 missed our pass mark (0.2 eV and 25%, with differences under 50% off and 85% right in sign). Trends between faces are barely tested. No measured case had a halogen, a precursor or a large ligand, or was on Mo or a compound.", "That check is of clean faces. Among spectators only two values were checked, water's binding among O on Ru and CO's barrier to burning among O on Rh (with 0.44 of a layer, against the measured 0.5), and the mean absolute error was 0.18 eV (20% of the mean size) in rev-vdW-DF2, 0.33 (37%) in r²SCAN+rVV10, 0.18 (21%) in optB88-vdW and 0.27 (30%) in RPBE. These are too few for a pass.", "A lower arrangement may exist. A fragment that is no step's reactant has seldom had such a start.", "Of 161 random states and tops on covered faces, a search twice as long from another seed found one lower by over 0.1 eV for 29 (18%), by 1.12 eV at most, and only a higher one for 25. It found one for 1 of the 2 that had none.", "In 14 random cases with no spin in the narrower cells, VASP's r²SCAN+rVV10 gave the saddles' heights over their two ends within 0.008 eV of this program's on average (1.0% of their mean size), and 0.04 eV at worst."], "search": "The learned potential PET-MAD relaxed 56 starts, and then 32 changes to the lowest. The starts brought the free molecule down onto the layer or into a hole in it, or took its poses from the clean face, so a lower form may lie behind a barrier. Another learned potential relaxed the lowest again. DFT relaxed 4 of the proposed structures.", "reaction": "SiH4(g) → SiH4*", "its_energy_eV": {"covered": {"rev-vdW-DF2": -0.25, "r²SCAN+rVV10": -0.24, "optB88-vdW": -0.31, "RPBE": 0.12, "range": "0.43 eV, 187% of their mean size (0.07 eV without RPBE)", "signs": "differ, but only by RPBE's"}, "clean": {"rev-vdW-DF2": -0.21, "r²SCAN+rVV10": -0.21, "optB88-vdW": -0.26, "RPBE": 0.09}}, "rise_from_the_clean_face_eV": {"rev-vdW-DF2": -0.04, "r²SCAN+rVV10": -0.03, "optB88-vdW": -0.05, "RPBE": 0.02, "range": "0.07 eV, of values near zero (0.02 eV without RPBE)", "signs": "too near zero to tell"}, "in_rev-vdW-DF2": {"bonded": "it lies clear of the slab", "bonded_on_the_clean_face": "no bond to the slab", "bonds_to_the_slab_Å": "none, and the nearest contact is 2.93 Å", "own_bonds_Å": {"Si1–H2": 1.49, "Si1–H3": 1.49, "Si1–H4": 1.49, "Si1–H5": 1.49}, "bader_charge_e": -0.0, "bader_charges_e": {"Si1": 2.61, "H2": -0.65, "H3": -0.66, "H4": -0.66, "H5": -0.64}, "work_function_eV": {"the_layer_alone": 5.28, "with_it": 5.2}, "wavenumbers_cm-1": "41 47 58 93 124 132 867 874 877 934 938 2142 2149 2174 2187", "to_the_nearest_spectators_Å": ["H5–F(l) 2.89", "Si1–F(l) 3.72"], "structure_Å": "Si1 0.00 0.00 3.55; H2 0.71 0.21 4.84; H3 0.48 -1.26 2.92; H4 0.29 1.14 2.63; H5 -1.47 -0.10 3.78; F(l) -3.40 1.67 2.58; F(l) -2.19 -2.85 2.59"}, "run_times": ["a search for a fragment's layers with the learned potential PET-MAD (144 atoms): 6,274 s on 16 vCPUs (AMD EPYC).", "anneals by molecular dynamics, and relaxations with a learned potential, and not DFT (116 atoms): 152 s on one shared H100.", "relaxations with a learned potential, and not DFT, 2 runs (116 to 121 atoms): 1 s each on one shared H100.", "rev-vdW-DF2 relaxation of a slab in our DFT code, 7 runs (116 to 121 atoms): 41 to 216 s each on 16 vCPUs (AMD EPYC, Intel Xeon).", "rev-vdW-DF2 single point on a slab in our DFT code, with a search for lower electronic states, 4 runs (116 to 121 atoms): 32 to 415 s each on 16 vCPUs (AMD EPYC).", "a search for a fragment's poses with the learned potential PET-MAD (113 atoms): 238 s on 16 vCPUs (AMD EPYC).", "a search for a fragment's poses among spectators with the learned potential PET-MAD (121 atoms): 428 s on 16 vCPUs (Intel Xeon).", "r²SCAN+rVV10 single point on a slab in our DFT code, with a search for lower electronic states, 2 runs (116 to 121 atoms): 203 to 388 s each on 16 vCPUs (AMD EPYC).", "optB88-vdW single point on a slab in our DFT code, with a search for lower electronic states, 2 runs (116 to 121 atoms): 61 to 78 s each on 16 vCPUs (AMD EPYC).", "RPBE single point on a slab in our DFT code, with a search for lower electronic states, 2 runs (116 to 121 atoms): 74 to 127 s each on 16 vCPUs (AMD EPYC, Intel Xeon).", "rev-vdW-DF2 force constants of an adsorbate by finite differences in our DFT code (121 atoms): 402 s on 16 vCPUs (AMD EPYC)."]}